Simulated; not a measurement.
{"formula": "Fr2NaMoI6", "space_group": "Fm-3m", "property": "band gap", "method": {"name": "HSE06, without phonons or spin–orbit coupling", "program": "dft", "known_error": "In our one test on a magnet of a 4d or 5d metal HSE06's gap was about 2 eV wider than the measured one, and in 44 magnetic insulators of 3d metals it missed by 0.7 eV on average."}, "notes": ["Whether the gap is direct is judged in the zone of the magnetic cell, which is twice as large as the crystal's primitive cell and folds its bands.", "Spin–orbit coupling, which is left out, may narrow this gap.", "In our tests on 207 iodides, it took 0.2 eV off the gap in the median, and up to 0.5.", "Excitations within a partly filled d shell can absorb light far below this gap.", "An atomic sphere holds only a third to three quarters of a 4d or 5d ion's spin.", "The remaining notes are on the crystal's structure and ground state.", "Nearly all the compounds of Fr from which the hull is built are copies of like elements' compounds, so a missing competing phase is likelier than usual.", "r²SCAN+U+rVV10 can choose the wrong magnetic order, or give one to a crystal that really has none."], "caution": "The crystal's structure or ground state is in some doubt; see the notes after the results.", "structure": {"cell": {"a": 11.842}, "sites": [["Fr", "8c", 0.25, 0.25, 0.25], ["Na", "4a", 0, 0, 0], ["Mo", "4b", 0.5, 0.5, 0.5], ["I", "24e", 0.2609, 0, 0]], "relaxed_in": "r²SCAN+U+rVV10 (U = 2.7 eV on Mo)", "starting_structure": "a guess, made by putting other elements into another crystal's structure, with its cell estimated from like compounds, by learned potentials and a fit to DFT's volumes"}, "values": {"band_gap_eV": 2.56, "gap_type": "direct", "least_direct_gap_eV": 2.56, "band_gap_with_spin_orbit_eV": null, "sizes_of_the_largest_moments_within_atomic_spheres_μB": {"Mo": 2.42}}, "ground_state": {"method": "r²SCAN+U+rVV10", "program": "dft", "energy_above_hull_meV_per_atom": 20, "band_gap_eV": 1.99, "band_gap_with_spin_orbit_eV": 1.8, "magnetic_order": "antiferromagnetic"}, "notes_on_the_results": {"notes": ["HSE06 with spin–orbit coupling isn't set up here for magnets. The change that the coupling makes in r²SCAN+U+rVV10 would leave a gap of 2.37 eV, but what it does to this partly filled shell there needn't hold in HSE06.", "The remaining notes are on the crystal's structure and ground state.", "The ground state's band edges weren't searched for again with spin–orbit coupling, so its gap with that may be too wide.", "The gap in r²SCAN+U+rVV10 may be too narrow, but a U on Mo or W can also open a gap in a crystal that is really a metal."]}, "run_times": {"this_property": ["HSE06 single point (20 atoms, 4 k-points, spin-polarised): 23 s on 32 vCPUs (Intel Xeon)."]}}